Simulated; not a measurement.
{"formula": "Ti3SIBr6", "space_group": "P3m1", "property": "magnetic ground state among collinear orders", "method": {"name": "r²SCAN+U+rVV10 (U = 1.4 eV on Ti)", "program": "dft", "known_error": "On oxides and halides with a U in our tests, it told rightly whether a magnet has a net moment or is an antiferromagnet in 158 of 184, missed measured ordered moments by 0.3 μB on average, and gave an order to 10 of 11 that really have none. Its competing phases and elements may have used any of our builds. Put on one zero, their energies agreed within 0.13 meV per atom in nine of ten, but about one magnetic run in fifty ended in another state."}, "notes": ["The moments are spins alone, and a site's is that within a sphere whose radius is about 0.4 of its atom's shortest bond.", "The values with spin–orbit coupling rest on a further run, with no atom moved and the spins started along c. All the others leave it out.", "In our tests on five chlorides and bromides, the gap in r²SCAN with a U was up to 1.5 eV too narrow.", "A U can give moments to a compound with one d electron that really has none, as it does the metal SrVO₃, and VO₂, whose ions really pair."], "caution": "Some of these results are doubtful; see the notes after them.", "values": {"magnetic_order": "ferromagnetic", "kind_of_order_is_decided_in_this_method": false, "net_moment_μB_per_formula_unit": 3.0, "magnetisation_T": 0.11, "site_moments_μB": {"Ti": 0.85, "S": -0.03}, "with_spin_orbit": {"sizes_of_spin_moments_μB": {"Ti": 0.85}, "net_spin_moment_μB_per_formula_unit": 3.0}, "without_it_on_the_same_k_points": {"sizes_of_spin_moments_μB": {"Ti": 0.85}, "net_spin_moment_μB_per_formula_unit": 3.0}, "list_of_orders_from_another_structure_or_filling": [{"order": "spins opposed in 2/3 of the Ti–Ti pairs at 3.48 Å, all at 6.28 Å and 1/3 at 6.48 Å", "energy_meV_per_magnetic_atom": -9.2}, {"order": "spins opposed in 2/3 of the Ti–Ti pairs at 3.48 Å, none at 6.28 Å and 1/3 at 6.48 Å", "energy_meV_per_magnetic_atom": -9.2}, {"order": "spins opposed in 2/3 of the Ti–Ti pairs at 3.48 Å, all at 6.28 Å and 2/3 at 6.48 Å", "energy_meV_per_magnetic_atom": -8.5}, {"order": "spins opposed in 2/3 of the Ti–Ti pairs at 3.48 Å, none at 6.28 Å and 2/3 at 6.48 Å", "energy_meV_per_magnetic_atom": -8.4}, {"order": "parallel spins", "energy_meV_per_magnetic_atom": 0}]}, "structure": {"cell": {"a": 7.509, "c": 6.3}, "sites": [["Ti", "3d", 0.1571, 0.8429, 0], ["S", "1a", 0, 0, 0.2061], ["I", "1b", "1/3", "2/3", 0.7192], ["Br", "3d", 0.4966, 0.5034, 0.2202], ["Br", "3d", 0.8386, 0.1614, 0.7525]], "relaxed_in": "r²SCAN+U+rVV10 (U = 1.4 eV on Ti)", "starting_structure": "a calculated one, made by putting other elements into a structure from the Materials Project or the Crystallography Open Database and relaxing it with the learned potential PET-OMat"}, "ground_state": {"method": "r²SCAN+U+rVV10", "program": "dft", "energy_above_hull_meV_per_atom": 24}, "notes_on_the_results": {"notes": ["By their coarse meshes of k-points, the list's energies can be several meV off.", "The runs in the list of orders had another structure, spin state or filling of the orbitals than the ground state, so their energies don't measure the coupling of its spins.", "The magnetic order is undecided, since an order that lay near or below parallel spins in rougher runs has no final run on this structure. The values are for the lowest that has one.", "This is the lowest state found from 16 collinear starts. The list's distances and energies, per Ti, are from rougher runs with fewer k-points, on the structure to which parallel spins first relaxed. With the full k-points, the best other state lies 0.8 meV per Ti higher. Relaxing the crystal in its magnetic order failed or led to another order, so its structure is not its own minimum. The list leaves out further states, from +0.8 up.", "Parallel spins gain 23 meV per Ti by a distortion that changes the crystal's symmetry, to which an opposed order led.", "A distortion to a lower symmetry shifts atoms by up to 0.01 Å, which is averaged out in the structure that is given.", "Another order, which lay 9.2 meV per Ti below parallel spins in the rougher runs, has no final run on this state's structure. So their lead may be smaller.", "The electrons with a U may settle in several states, and this is the lowest that a search found in this cell."]}}